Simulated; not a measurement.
{"formula": "Mg6TiO8", "space_group": "Fm-3m", "property": "relaxed structure and formation energy", "method": {"name": "r²SCAN", "program": "dft", "known_error": "On oxides and halides in our tests, it missed measured formation enthalpies by 0.07 eV per atom and volumes by 1% on average. Its competing phases and elements may have used any of our builds. Put on one zero, their energies agreed within 0.13 meV per atom in nine of ten, but about one magnetic run in fifty ended in another state."}, "notes": ["A learned potential took the relaxation's first steps, and DFT finished it. No distortion of lower symmetry was looked for, except any that an order of spins or orbitals brings, so the crystal may be unstable against one.", "The hull is built from a list of measured and predicted phases of these elements, in the same method. Most of those were relaxed by a learned potential and then loosely by DFT, which in a few left the potential's cell as it was.", "In our tests the cohesive energies of 22 transition metals missed by 0.4 eV per atom on average, and a compound carries its elements' errors in proportion.", "A label such as O1 counts that element's sites, in the structure's order.", "The formation energy is relative to hcp Mg, ω-Ti (lower in r²SCAN than its usual form) and O₂ molecules.", "Our list of phases has no other structure of this formula, so none was compared.", "In a wide-gap oxide of Ti, V, Nb, Ta, Mo or W, the gap in r²SCAN is typically 0 to 15% below the measured edge of absorption, by our tests."], "structure": {"cell": {"a": 8.427}, "sites": [["Mg", "24d", 0, 0.25, 0.25], ["Ti", "4a", 0, 0, 0], ["O", "8c", 0.25, 0.25, 0.25], ["O", "24e", 0.2319, 0, 0]], "relaxed_in": "r²SCAN", "before_relaxation": {"source": "a calculated one, made by putting other elements into a structure from the Materials Project or the Crystallography Open Database and relaxing it with the learned potential PET-OMat", "space_group": "Fm-3m", "cell": {"a": 8.524}, "sites": [["Mg", "24d", 0, 0.25, 0.25], ["Ti", "4a", 0, 0, 0], ["O", "8c", 0.25, 0.25, 0.25], ["O", "24e", 0.2315, 0, 0]]}}, "values": {"formation_energy_eV_per_atom": -3.031, "energy_above_hull_meV_per_atom": 32, "cohesive_energy_eV_per_atom": 5.54, "band_gap_eV": 4.13, "gap_is_direct": false, "least_direct_gap_eV": 4.19, "density_g_per_cm3": 3.57, "volume_Å3_per_atom": 9.97, "magnetic_order": "none", "dimensions_of_bonding": 3, "is_polar": false, "nearest_neighbours_Å": {"Ti–O": 1.95, "Mg–O": 2.11}, "neighbours": {"Mg": "6 O at 2.11 Å [MgO₆ octahedron, angles 82 to 98°]", "Ti": "6 O at 1.95 Å [TiO₆ octahedron]", "O1": "6 Mg at 2.11 Å", "O2": "1 Ti at 1.95 Å and 4 Mg at 2.11 Å"}, "shortest_distances_of_other_pairs_Å": {"Mg–Mg": 2.98, "Mg–Ti": 2.98}, "lowest_mixture_of_other_formulas": [{"formula": "MgO", "space_group": "Fm-3m", "share_of_atoms": 0.667, "formation_energy_eV_per_atom": -2.973, "structure_is_from": "the Materials Project"}, {"formula": "MgTiO3", "space_group": "R-3", "share_of_atoms": 0.333, "formation_energy_eV_per_atom": -3.241, "structure_is_from": "the Materials Project"}], "energy_above_that_mixture_meV_per_atom": 32}, "notes_on_the_results": {"notes": ["Through its 6 O, Mg shares edges with 8 Mg and 2 Ti, and corners with 6 Mg (Mg–O–Mg 172 to 180°). Through its 6 O, Ti shares edges with 12 Mg.", "The relaxed crystal is itself among the listed phases, one from OQMD.", "No moments survive from a start with parallel spins.", "The band gap is indirect, from a point near k = (0.24, 0.24, 0.05) to X. The least direct gap lies at Γ. Here k is in the reciprocal axes of the conventional cell."]}, "run_times": {"relaxation_and_ground_state": ["The learned potential PET-MAD, first guess at the structure, which DFT may not use (15 atoms): 10 s on 4 vCPUs (Intel Xeon).", "r²SCAN single point, 2 runs (15 atoms): 5 s (7×7×7 k-mesh) and 8 s (4×4×4 k-mesh, spin-polarised) on 4 vCPUs (AMD EPYC).", "r²SCAN relaxation (15 atoms, 4×4×4 k-mesh, 5 steps): 8 s on 4 vCPUs (AMD EPYC).", "r²SCAN single point with band energies, 2 runs (15 atoms, 4×4×4 k-mesh): 4 s (bands at 18 k-points) and 9 s (bands at 34 k-points) on 4 vCPUs (AMD EPYC).", "Together these used 2.9 vCPU-minutes."]}}